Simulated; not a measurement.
{"formula": "LaPtCrO6", "space_group": "P-31c", "property": "electronic permittivity and Born charges", "method": {"name": "HSE06 perturbation theory, with the ions held, on the structure from r²SCAN, in its magnetic order", "program": "dft", "known_error": "In our tests of HSE06 on 15 magnetic insulators, beside four in which it gave no value or didn't finish, the electronic permittivity was typically 6% from the measured one, and no crystal's mean error was much over 10%, except in two compounds of Eu, whose values were 20 and 51% too high, but no tested crystal had a moment on a 4d or 5d metal."}, "notes": ["The indices and the reflectance, at normal incidence, hold well below the gap and above the vibrations, and the polarisability is by Clausius and Mossotti's relation. A single permittivity is a mean over directions, and the single index and the reflectance follow from the mean electronic permittivity. The principal indices are listed lowest first, and the birefringence is their spread.", "Tensors have x along a and y in the plane of a and b, and a Born tensor is that of the atom at its site's listed position, with a row for each direction of the field.", "The structure's stability wasn't tested in HSE06.", "The remaining notes are on the crystal's structure and ground state.", "The ground state's two gaps alone don't show whether spin–orbit coupling has inverted the bands.", "With spin–orbit coupling a gap in r²SCAN is usually too narrow, unless the bands are inverted, so it needn't be nearer the real one than the gap without.", "r²SCAN can choose the wrong magnetic order, or give one to a crystal that really has none."], "caution": "Some of these results are doubtful; see the notes after them.", "structure": {"cell": {"a": 5.136, "c": 10.213}, "sites": [["La", "2b", 0, 0, 0], ["Pt", "2c", "1/3", "2/3", 0.25], ["Cr", "2d", "2/3", "1/3", 0.25], ["O", "12i", 0.0152, 0.3847, 0.6461]], "relaxed_in": "r²SCAN", "starting_structure": "a calculated one from the Open Quantum Materials Database"}, "values": {"electronic_permittivity": 8.87, "refractive_index": 2.98, "principal_refractive_indices": [2.2, 3.299, 3.299], "birefringence": 1.099, "reflectance_below_the_gap": 0.247, "electronic_polarisability_Å3_per_formula_unit": 20.2, "electronic_permittivity_tensor": [[10.9, 0, 0], [0, 10.9, 0], [0, 0, 4.84]], "born_charges_e": [{"site": "La", "mean": 5.04, "tensor": [[4.46, -0.96, 0], [0.96, 4.46, 0], [0, 0, 6.19]]}, {"site": "Pt", "mean": 2.12, "tensor": [[2.41, 0, 0], [0, 2.41, 0], [0, 0, 1.54]]}, {"site": "Cr", "mean": 6.19, "tensor": [[7.32, 0, 0], [0, 7.32, 0], [0, 0, 3.93]]}, {"site": "O", "mean": -2.23, "tensor": [[-2.44, -1.46, -0.76], [0.07, -2.29, -1.65], [0.27, -1.12, -1.94]]}]}, "ground_state": {"method": "r²SCAN", "program": "dft", "energy_above_hull_meV_per_atom": 104, "magnetic_order": "antiferromagnetic", "kind_of_order_is_decided_in_this_method": false}, "notes_on_the_results": {"notes": ["Where the gap without exact exchange is narrow or closed, as it is here, HSE06's electronic permittivity can be far off.", "Spin–orbit coupling more than halves the gap in r²SCAN, so these values, which leave it out, may be far off.", "The remaining notes are on the crystal's structure and ground state.", "The magnetic order is undecided, since the lowest states are too close to rank with confidence.", "The gap depends on the order: in r²SCAN and on the same k-points, another state, with a net moment of 1.0 μB per formula unit, has a gap that is 0.22 eV narrower.", "Without a U, the gap in r²SCAN of a compound with moments on an open d shell can be several times too narrow."]}, "run_times": {"this_property": ["HSE06 single point (18 atoms, 48 k-points, spin-polarised): 52 s on 16 vCPUs (AMD EPYC).", "HSE06 DFPT permittivity and Born charges with their ground state (18 atoms, 48 k-points, further k-points of its own for the field's response, spin-polarised): 11 min on 32 vCPUs (Intel Xeon).", "Together these used 6.3 vCPU-hours."]}}